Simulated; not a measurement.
{"formula": "HgAl2Se4", "space_group": "Fd-3m", "property": "spin–orbit splittings at the band edges", "method": {"name": "r²SCAN with spin–orbit coupling", "program": "dft", "known_error": "In our tests on 11 semiconductors with no atom heavier than tellurium, r²SCAN's split-off energies were typically 5% under the measured ones (in Carrier and Wei, arXiv:cond-mat/0403409), while its gaps are usually too narrow, and its spin splittings have had only one test against measurement (Sakano et al., arXiv:1205.3005)."}, "notes": ["The bands, and so the gap, were made self-consistent with spin–orbit coupling, with no atom moved.", "The crystal has an inversion, which with time reversal keeps every level twofold, so no band's spins are split.", "The remaining notes are on the crystal's structure and ground state.", "A real form can lie above another if it is made at high pressure or temperature. DFT can also misrank two forms, as r²SCAN puts rutile above anatase, and hcp Co above bcc.", "With spin–orbit coupling a gap in r²SCAN is usually too narrow, so it needn't be nearer the real one than the gap without."], "caution": "The crystal's structure or ground state is in some doubt; see the notes after the results.", "structure": {"origin_choice": 2, "cell": {"a": 10.89}, "sites": [["Hg", "8a", 0.125, 0.125, 0.125], ["Al", "16d", 0.5, 0.5, 0.5], ["Se", "32e", 0.2642, 0.2642, 0.2642]], "relaxed_in": "r²SCAN", "starting_structure": "a calculated one from the Materials Project"}, "values": {"r²SCAN_gap_without_the_coupling_eV": 0.93, "r²SCAN_gap_with_the_coupling_eV": 0.83, "valence_top_at": "Γ", "conduction_bottom_at": "Γ", "valence_spin_splitting_meV": 0, "valence_spin_splitting_coefficient_α_eV_Å": 0, "conduction_spin_splitting_meV": 0, "conduction_spin_splitting_coefficient_α_eV_Å": 0}, "ground_state": {"method": "r²SCAN", "program": "dft", "energy_above_hull_meV_per_atom": 55, "magnetic_order": "none"}, "notes_on_the_results": {"notes": ["Without the coupling, neither edge is a threefold level that lies clear of the other bands, so no split-off energy is given.", "The remaining notes are on the crystal's structure and ground state.", "The crystal lies 55 meV per atom above another structure of this formula, a measured one (COD 1537368) in space group I-4.", "Without spin–orbit coupling, a narrow gap in r²SCAN of a compound of Sb, Te, Hg or Tl can be too wide as well as too narrow."]}, "run_times": {"this_property": ["r²SCAN+SOC single point with band energies (14 atoms, 4×4×4 k-mesh, with a search for the band edges over many further k-points): 9 s on 16 vCPUs (AMD EPYC)."]}}